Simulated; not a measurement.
{"formula": "Sn2Se3", "space_group": "Pnma", "property": "Mössbauer parameters", "of": {"nucleus": "119Sn"}, "method": {"name": "r²SCAN+rVV10", "program": "dft", "known_error": "In our tests its isomer shifts missed 27 measured ones by 0.12 mm/s on average, and its splittings were typically a quarter off, and too large for tin(II)."}, "notes": ["The parameters are for atoms at rest. Velocities are for the γ ray of 23.87 keV. The splitting has the sign of eQVzz, for the excited level's tabulated quadrupole moment Q of −132 mb (Stone, IAEA, INDC(NDS)-0833, 2021). A site's number counts its element's sites in the structure's order.", "The isomer shift is against CaSnO₃ or SnO₂, from the density at the nucleus by a straight line that is fitted to the measured shifts of 27 sites. How well it ranks similar crystals hasn't been tested.", "Spin–orbit coupling is left out, which can move the gradients at and beside Sn. In our tests it moved some heavy elements' by next to nothing, and Bi's in Bi₂Se₃ by over half."], "caution": "The crystal's structure or ground state is in some doubt; see the notes after the results.", "values": {"sites": {"Sn1": {"isomer_shift_mm_per_s": 1.46, "quadrupole_splitting_mm_per_s": 0.53, "Vzz_1e21_V_per_m2": -6.43, "asymmetry": 0.08, "Vzz_axis": "towards a neighbouring Se"}, "Sn2": {"isomer_shift_mm_per_s": 3.34, "quadrupole_splitting_mm_per_s": 1.09, "Vzz_1e21_V_per_m2": -12.7, "asymmetry": 0.46, "Vzz_axis": "along c"}}, "mean_isomer_shift_mm_per_s": 2.4}, "structure": {"cell": {"a": 13.874, "b": 3.88, "c": 10.374}, "sites": [["Sn", "4c", 0.041, 0.25, 0.1549], ["Sn", "4c", 0.3463, 0.25, 0.9415], ["Se", "4c", 0.026, 0.25, 0.6835], ["Se", "4c", 0.2111, 0.25, 0.2705], ["Se", "4c", 0.3842, 0.25, 0.4943]], "relaxed_in": "r²SCAN+rVV10", "starting_structure": "a calculated one from the Alexandria database"}, "ground_state": {"method": "r²SCAN+rVV10", "program": "dft", "energy_above_hull_meV_per_atom": 32, "magnetic_order": "none"}, "notes_on_the_results": {"notes": ["By Löwdin's projections, Sn1's valence shell holds 1.28 s and 2.06 p electrons, of which the p orbital along the axis of Vzz holds 0.71 electrons, and the two across it 0.68 each on average; Sn2's valence shell holds 1.84 s and 1.80 p electrons, of which the p orbital along the axis of Vzz holds 0.72 electrons, and the two across it 0.54 each on average. These counts move charge from anions to cations, so they compare only between sites with like neighbours, and to about 0.03 electron. In our tests an imbalance of under 0.2 electron followed the gradient poorly. In a few test crystals an s electron was worth about +3.6 mm/s of shift, and a p electron −0.4.", "The remaining notes are on the crystal's structure and ground state.", "Another structure of this formula, one built by analogy with a form of Sn₂S₃, in space group Pnma too but with its atoms arranged differently, lies 26 meV per atom below the crystal.", "At its size, the gap in r²SCAN+rVV10 is typically 20 to 40% too narrow, by our tests, and can be under half the real one."]}, "run_times": {"this_property": ["r²SCAN+rVV10 single point with electric field gradients (20 atoms, 72 k-points): 21 s on 16 vCPUs (AMD EPYC).", "r²SCAN+rVV10 single point (20 atoms, 72 k-points): 27 s on 16 vCPUs (AMD EPYC).", "Together these used 13 vCPU-minutes."]}}